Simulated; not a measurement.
{"formula": "V2AlC", "space_group": "P6_3/mmc", "property": "the elastic constants, and the bulk, shear and Young's moduli", "method": {"name": "small strains, starting from the crystal as relaxed in r²SCAN+D4", "program": "our DFT code", "run_in": "r²SCAN+D4", "as_run": ["Our DFT code strained the relaxed crystal, in r²SCAN+D4."], "in_general": "The cell is strained slightly along each independent direction, its atoms are relaxed, and the elastic constants are read from the stresses, in the ground state's own method and magnetic order. The moduli are Hill's means for a dense polycrystal at 0 K. They say how a perfect crystal gives at first, and nothing of when it yields or breaks. Our DFT code, VASP or ABINIT gives the forces and stresses, and our own scripts fit the constants to them. Outside our DFT code they also relax the atoms, and they correct VASP's stress for its cutoff."}, "notes": ["Our DFT code strained the relaxed crystal, in r²SCAN+D4."], "structure": {"cell": {"a": 2.878, "c": 13.08}, "sites": [["V", "4f", "1/3", "2/3", 0.5858], ["Al", "2c", "1/3", "2/3", 0.25], ["C", "2a", 0, 0, 0]], "relaxed_in": "r²SCAN+D4", "starting_structure": "a calculated one from the Materials Project"}, "values": {"bulk_modulus_in_GPa": 190, "shear_modulus_in_GPa": 141, "Young's_modulus_in_GPa": 339}, "notes_on_the_results": {"notes": ["Elastic constants in GPa (atoms relaxed under strains of about 2%, x along a and y in the plane of a and b): C₁₁ = 360, C₁₂ = 91.1, C₁₃ = 113, C₃₃ = 354, C₄₄ = 162.", "A polycrystal, by Hill's mean: bulk modulus 190 GPa, shear modulus 141 GPa, Young's modulus 339 GPa, Poisson's ratio 0.20.", "A scan of these strained cells with the program dftd4 found no sharp step in D4."]}, "run_times": {"this_calculation": ["Our DFT code, r²SCAN+D4 relaxation in a fixed cell for the elastic constants, 5 runs (8 atoms, 3,174 k-points): from 10 s (3 steps) to 79 s (4 steps) on 16 vCPUs, summing to 2.8 min.", "dftd4, D4 dispersion coefficients under strain (8 atoms): 1 s on 4 vCPUs (AMD EPYC).", "Together these used 45 vCPU-minutes."]}}